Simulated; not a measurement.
{"series": "The step along [1-11] between (110) terraces, on the (4 3 -1) faces of bcc crystals", "what_changes": "the crystal", "about": "These values are gathered from the members' own records, and the series may have further members that aren't given here. A pair of members is compared in the methods that have both. The methods disagree on it if two put it in opposite orders, each by more than any stated margin, and it's otherwise too close to tell if one is within that margin. Signs are counted likewise. A percentage is null where the mean size is within the margin. Agreement between methods doesn't show that they're right.", "quantities": [{"quantity": "the step's energy, in meV/Å", "methods_and_checks": ["Single points in VASP on PBEsol's structures, each stretched to the method's own bulk lattice, at 0 K and with no reconstruction. The slabs are about 18 Å thick, with 0.3 eV of smearing. The method missed our check against 13 measured step energies: r²SCAN+rVV10 was within 20% on Cu, Ag, Pt and Pb, but far off on TiN(111) and Nb(110). Its dipoles were 28% and 76% under two measured ones."], "members": [{"member": "Mo", "r²SCAN+rVV10": 174.5, "PBEsol": 166.2, "RPBE": 140.1, "LDA": 168.3}, {"member": "Ta", "note": "In r²SCAN+rVV10, spin lowers the thinner slab by 8 meV for each period of step, so that method's values, which are without spin, aren't of its lowest state. The other methods weren't tried with spin.", "r²SCAN+rVV10": 192.8, "PBEsol": 184.0, "RPBE": 159.3, "LDA": 186.7}, {"member": "W", "r²SCAN+rVV10": 212.3, "PBEsol": 200.8, "RPBE": 174.0, "LDA": 201.6}], "agreement": {"margin": 3.0, "all methods": {"on_each_member's_sign": {"agree": 3, "disagree": 0}, "on_each_pair's_order": {"agree": 3, "disagree": 0}}, "PBEsol against r²SCAN+rVV10": {"on_each_member's_sign": {"agree": 3, "disagree": 0}, "on_each_pair's_order": {"agree": 3, "disagree": 0}, "mean_difference": -9.53, "mean_absolute_difference_as_percent_of_the_mean_size": 4.9, "mean_absolute_difference_in_changes_between_members_as_percent_of_their_mean_size": 8.5}, "RPBE against r²SCAN+rVV10": {"on_each_member's_sign": {"agree": 3, "disagree": 0}, "on_each_pair's_order": {"agree": 3, "disagree": 0}, "mean_difference": -35.4, "mean_absolute_difference_as_percent_of_the_mean_size": 18.3, "mean_absolute_difference_in_changes_between_members_as_percent_of_their_mean_size": 12.7}, "LDA against r²SCAN+rVV10": {"on_each_member's_sign": {"agree": 3, "disagree": 0}, "on_each_pair's_order": {"agree": 3, "disagree": 0}, "mean_difference": -7.67, "mean_absolute_difference_as_percent_of_the_mean_size": 4.0, "mean_absolute_difference_in_changes_between_members_as_percent_of_their_mean_size": 12.2}}}, {"quantity": "the step's dipole, in debye for each period", "methods_and_checks": ["Single points in VASP on PBEsol's structures, each stretched to the method's own bulk lattice, at 0 K and with no reconstruction. The slabs are about 18 Å thick, with 0.3 eV of smearing. The method missed our check against 13 measured step energies: r²SCAN+rVV10 was within 20% on Cu, Ag, Pt and Pb, but far off on TiN(111) and Nb(110). Its dipoles were 28% and 76% under two measured ones."], "members": [{"member": "Mo", "r²SCAN+rVV10": 0.173, "PBEsol": 0.161, "RPBE": 0.156, "LDA": 0.154}, {"member": "Ta", "note": "In r²SCAN+rVV10, spin lowers the thinner slab by 8 meV for each period of step, so that method's values, which are without spin, aren't of its lowest state. The other methods weren't tried with spin.", "r²SCAN+rVV10": 0.402, "PBEsol": 0.345, "RPBE": 0.358, "LDA": 0.317}, {"member": "W", "r²SCAN+rVV10": 0.2, "PBEsol": 0.176, "RPBE": 0.177, "LDA": 0.163}], "agreement": {"margin": 0.02, "all methods": {"on_each_member's_sign": {"agree": 3, "disagree": 0}, "on_each_pair's_order": {"agree": 2, "disagree": 0, "too_close_to_tell": 1}}, "PBEsol against r²SCAN+rVV10": {"on_each_member's_sign": {"agree": 3, "disagree": 0}, "on_each_pair's_order": {"agree": 2, "disagree": 0, "too_close_to_tell": 1}, "mean_difference": -0.031, "mean_absolute_difference_as_percent_of_the_mean_size": 12.0, "mean_absolute_difference_in_changes_between_members_as_percent_of_their_mean_size": 19.7}, "RPBE against r²SCAN+rVV10": {"on_each_member's_sign": {"agree": 3, "disagree": 0}, "on_each_pair's_order": {"agree": 3, "disagree": 0}, "mean_difference": -0.028, "mean_absolute_difference_as_percent_of_the_mean_size": 10.8, "mean_absolute_difference_in_changes_between_members_as_percent_of_their_mean_size": 11.8}, "LDA against r²SCAN+rVV10": {"on_each_member's_sign": {"agree": 3, "disagree": 0}, "on_each_pair's_order": {"agree": 2, "disagree": 0, "too_close_to_tell": 1}, "mean_difference": -0.047, "mean_absolute_difference_as_percent_of_the_mean_size": 18.2, "mean_absolute_difference_in_changes_between_members_as_percent_of_their_mean_size": 28.8}}}]}